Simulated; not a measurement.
{"formula": "K4Mg3Cl10", "space_group": "I4/mmm", "property": "refractive index and optical absorption", "method": {"name": "r²SCAN+rVV10 by independent particles, moved to HSE06's gap, without excitons, local fields, phonons or spin–orbit coupling", "program": "dft", "known_error": "In our tests on 54 crystals with direct gaps over 1.2 eV, it missed the refractive index measured below the gap by 3% on average, while Abbe numbers were about a quarter too high, and absorption near the edge was often only half the measured."}, "notes": ["The onsets rest on HSE06's gap, which is too narrow in such halides, and leave out excitons, which lower a real edge and so take back part of that error. In our tests on five, that gap lay from 1.5 eV under the measured edge of absorption to 0.3 above it.", "The remaining notes are on the crystal's structure and ground state.", "The gap of a halide in r²SCAN+rVV10 is typically 25 to 35% too narrow, by our tests."], "values": {"refractive_index_at_long_wavelengths": 1.65, "electronic_permittivity": 2.71, "refractive_index_at_589_nm": 1.66, "birefringence_at_long_wavelengths": 0.0, "birefringence_at_589_nm": 0.0, "abbe_number": 51, "onset_of_direct_absorption_at_1_per_μm_eV": 6.55, "onset_above_band_gap_eV": 0.43, "onset_of_direct_absorption_at_10_per_μm_eV": 7.47, "direct_absorption_at_589_nm_per_μm": 0, "efficiency_of_an_ideal_solar_cell_0.5_μm_thick_by_direct_absorption_percent": 0.0}, "structure": {"cell": {"a": 4.926, "c": 35.095}, "sites": [["K", "4e", 0, 0, 0.2992], ["K", "4e", 0, 0, 0.4312], ["Mg", "2a", 0, 0, 0], ["Mg", "4e", 0, 0, 0.1423], ["Cl", "4c", 0, 0.5, 0], ["Cl", "4e", 0, 0, 0.0704], ["Cl", "4e", 0, 0, 0.212], ["Cl", "8g", 0, 0.5, 0.1392]], "relaxed_in": "r²SCAN+rVV10", "starting_structure": "a calculated one from the Alexandria database"}, "ground_state": {"method": "r²SCAN+rVV10", "program": "dft", "energy_above_hull_meV_per_atom": 18, "magnetic_order": "none"}, "notes_on_the_results": {"notes": ["Every transition is moved up by 0.60 eV, which makes the least direct gap 6.53 eV, as in HSE06. The band gap in HSE06 is 6.12 eV, and without phonons nothing is absorbed between the two.", "The transition across r²SCAN+rVV10's least direct gap, at Γ, is allowed: its Kane energy 2|p|²/m is 4.39 eV, as a mean over polarisations (6.6 across c and 0.00 along c). That is summed over the 2 transitions within about 0.03 eV of the lowest. Another strong transition lies only 0.04 eV higher, and isn't counted.", "The polarisations' onsets lie close together: their spread, from where one reaches 1 per μm to where all do, is 0.03 eV.", "Up to 14 eV, the mean ε₂, smoothed by 0.1 eV, has a peak of 5.6 at 9.9 eV."]}, "run_times": {"this_property": ["HSE06 single point with band energies (17 atoms, 25 k-points, bands at 4 k-points): 17 s on 16 vCPUs (AMD EPYC).", "r²SCAN+rVV10 single point with independent-particle optics (17 atoms, 49 k-points, 152 bands, k·p interpolation between the k-points): 65 s on 4 vCPUs (AMD EPYC).", "r²SCAN+rVV10 single point with independent-particle optics (17 atoms, 49 k-points, 1 k-point for the optics, 49 empty bands): 33 s on 4 vCPUs (AMD EPYC).", "Together these used 11 vCPU-minutes."]}}